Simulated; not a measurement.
{"material": "amorphous Al₆₇Si₁₆Ba₁₂Sr₅ oxide", "nominal_atomic_percent": {"Al": 26.85, "Ba": 4.81, "O": 59.92, "Si": 6.41, "Sr": 2.0}, "how_its_cells_were_made": "The learned potential PET-MAD-S 1.6 cooled 6 melts of about 98 atoms (starting temperature 3100 to 3700 K) at 69 to 81 K/ps, with its pressure corrected to DFT's, to 45% of their starting temperature, and then to 300 K in a few ps. VASP, in r²SCAN+rVV10 without spin, then relaxed each glass's atoms and volume at 0 K. Springs kept the hot anions from pairing. So fast a quench leaves more disorder than a real glass has, and the composition may really crystallise or unmix.", "cell": "Number 1 of 6. One cell's values scatter about the glass's.", "atoms_in_the_cell": {"Al": 26, "Ba": 5, "O": 58, "Si": 6, "Sr": 2}, "structure": {"method": "A learned potential's quench, last relaxed in r²SCAN+rVV10 by our DFT code.", "cubic_cell_side_angstrom": 10.852, "positions_angstrom": {"Al": [[9.0, 9.25, 7.54], [8.75, 10.33, 1.42], [9.6, 2.67, 9.77], [7.54, 1.65, 2.12], [7.33, 4.62, 7.99], [3.73, 4.73, 3.86], [9.0, 9.13, 4.35], [5.97, 10.66, 0.65], [4.29, 2.23, 1.11], [5.47, 2.67, 3.84], [3.51, 3.97, 9.29], [0.42, 9.48, 10.04], [9.57, 6.98, 8.81], [8.17, 5.7, 0.13], [4.5, 10.74, 3.26], [10.38, 0.21, 5.37], [4.78, 4.98, 6.37], [6.91, 3.4, 10.63], [6.09, 8.37, 4.52], [1.87, 6.9, 8.95], [9.91, 7.82, 1.28], [7.5, 7.3, 2.21], [4.8, 5.17, 0.97], [9.6, 3.12, 6.65], [6.57, 7.4, 7.47], [3.71, 7.66, 6.19]], "Ba": [[0.65, 1.36, 2.49], [7.01, 1.02, 6.06], [3.72, 9.9, 8.68], [3.06, 8.15, 1.77], [0.56, 4.91, 0.68]], "O": [[0.26, 2.36, 10.63], [5.08, 1.07, 4.39], [1.72, 8.26, 10.09], [10.82, 3.93, 2.98], [5.49, 8.06, 6.2], [6.72, 6.94, 3.69], [5.12, 4.03, 4.9], [7.67, 10.29, 8.0], [2.27, 3.83, 4.41], [6.34, 2.14, 0.86], [4.28, 3.73, 0.01], [1.37, 0.13, 9.75], [5.88, 7.99, 8.95], [9.7, 7.48, 4.37], [4.56, 0.49, 1.58], [0.45, 7.29, 2.22], [6.55, 4.88, 0.73], [8.72, 3.85, 10.78], [5.1, 9.12, 0.3], [4.57, 6.63, 10.85], [8.63, 8.68, 2.29], [0.29, 6.41, 8.28], [4.35, 3.18, 2.62], [10.38, 9.52, 0.73], [1.25, 0.24, 5.44], [7.04, 10.8, 2.14], [3.03, 7.42, 7.76], [6.21, 5.71, 7.11], [2.46, 2.51, 9.02], [3.83, 5.68, 2.38], [2.58, 1.8, 0.67], [4.92, 9.06, 3.45], [3.77, 6.09, 5.34], [9.73, 6.86, 10.63], [8.04, 3.87, 6.55], [8.17, 5.75, 9.1], [9.13, 1.23, 1.53], [7.77, 10.11, 10.74], [8.41, 1.47, 9.42], [3.2, 9.33, 5.87], [2.73, 10.52, 3.42], [5.86, 0.41, 9.7], [10.1, 8.91, 8.85], [10.66, 4.05, 5.57], [8.33, 7.64, 7.47], [1.32, 8.56, 4.32], [6.47, 3.51, 8.97], [3.9, 4.21, 7.61], [10.24, 3.27, 8.25], [1.01, 6.0, 4.41], [8.75, 6.1, 1.88], [9.74, 9.61, 6.06], [2.34, 5.29, 9.6], [9.52, 1.55, 5.95], [7.21, 2.67, 3.51], [7.05, 7.36, 0.47], [7.39, 9.46, 4.87], [9.9, 10.54, 3.73]], "Si": [[2.13, 9.91, 4.81], [0.76, 4.38, 4.28], [1.67, 1.69, 10.17], [5.68, 7.75, 10.52], [0.36, 7.35, 3.87], [7.46, 0.18, 9.43]], "Sr": [[1.43, 4.39, 7.35], [8.31, 4.92, 4.14]]}}, "density": {"method": "The volume that VASP's r²SCAN+rVV10 gave after the learned potential's quench.", "known_error": "It was 4% from the measured density (root mean square) in 45 oxide glasses and dense films.", "g_per_cm3": 3.46}, "thermal_conductivity": {"method": "Calculated by the harmonic theory of Allen and Feldman, in r²SCAN+rVV10 without spin, by our plane-wave PAW DFT code. That relaxed the cell's atoms again at its volume, to 0.003 eV/Å, and found its force constants by perturbation theory, at 500 eV and Γ. They were interpolated to 4×4×4 wavevectors, with the long-ranged forces of the Born charges. A mode's diffusivity sums its couplings to the others by the heat flux, and we gave that sum's delta function a Gaussian's standard deviation of 1.4 meV, which is four spacings of the lower half of the modes. The modes have Bose–Einstein statistics, and the structure is frozen at every temperature. Anharmonicity, the long free paths of sound waves, any electrons' heat and a film's interfaces are left out.", "known_error": "It usually reads low, and it failed its check on films. For about 55 bulk oxide glasses at room temperature, it gave a median 0.8 of the measured value, and 0.65 to 1.1 for eight in ten. About a quarter of those were measured as diffusivities, which we multiplied by our own heat capacities. For 19 oxide and nitride films the median was 0.8 too, but that range was 0.5 to 1.6, and it predicted the changes between one laboratory's films no better than assuming none. In–Zn and In–Ga–Zn oxides read 0.45 to 0.75, and no oxide of Hf or Zr could be checked. Other temperatures are nearly unchecked, and the cold values can be much lower still, as Si₃N₄'s was at 100 K.", "at_300_k_w_per_m_k": 0.96, "along_x_y_and_z_at_300_k_w_per_m_k": [0.967, 1.0, 0.908], "by_temperature_w_per_m_k": {"100 K": 0.437, "150 K": 0.637, "200 K": 0.782, "250 K": 0.885, "300 K": 0.96, "400 K": 1.06, "500 K": 1.11, "600 K": 1.15}}, "dielectric_response": {"method": "Perturbation theory in r²SCAN+rVV10 by our DFT code, on a shifted 2×2×2 mesh, with the ions' part from the harmonic modes at Γ. One soft mode can dominate that part in a cell.", "known_error": "These weren't themselves checked against measurements. In 356 oxide cells both constants were a median 2% above those of a method in VASP, whose static constant erred by about 25% against measured oxides. That one was 1.6 to 1.8 times too high for five of nine films with much La or Zr, and only 0.4 to 0.6 of the four highest measured constants, those of Nb₂O₅, SrTa₂O₆, LaLuO₃ and a bismuth borate.", "electronic_dielectric_constant": 2.72, "static_dielectric_constant": 8.91, "mean_born_charges_e": {"Al": 2.65, "Ba": 2.63, "O": -1.82, "Si": 3.06, "Sr": 2.46}}, "run_times": ["r²SCAN+rVV10 relaxation, perturbation theory with a field and Allen–Feldman sums in our DFT code (97 atoms): 365 s on 16 vCPUs (AMD EPYC)."]}